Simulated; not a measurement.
{"formula": "Ba4Pd", "space_group": "P2/m", "property": "orbital make-up of the electronic states", "method": {"name": "r²SCAN+rVV10, with Löwdin's projections of the states", "program": "our DFT code", "known_error": "In our tests on 61 crystals, our DFT code and VASP agreed within 0.05 eV on a centre and 1 point on a share nine times in ten, but another choice of orbitals often changes a share by 10 to 60% of itself, and typically moves a centre by 0.1 eV, or by 0.3 for an early metal's d and 0.7 for a metal's p."}, "notes": ["Our DFT code projects the states on free atoms' orbitals, made orthogonal by Löwdin's method, and our own script averages over energy, so counts and shares are approximate.", "A shell's centre is the mean energy of the middle 80% of its filled states, over all its element's atoms, and its marks are the means around their 10% and 90% points. Its count includes its share of the bonds, so a formally empty shell has one too.", "Energies are from the Fermi level, and states are counted down to −12 eV, or −17 for Ba 5p. A shell may have gaps between its marks, so its centre is a mean and needn't be a level. Weight in a distant band can pull a mark far out, and the centre too.", "Densities of states are of both spins, and are converged to about 5%, except beside narrow peaks and in dips. Those at the Fermi level are averaged over about 0.1 eV, so beside a steep edge they take in its tail.", "The rest of the states lies in shells that aren't named, such as most elements' outer s, or in no orbital, as between the atoms. Most metals' empty p shells aren't projected on, so their neighbours' counts and shares take in part of that weight.", "The empty d shell of Ba is projected on for the shares, and not for the counts.", "The d shell of Ba is wide enough to take in part of the neighbours' states, so its weight at the Fermi level can be too high.", "These states are calculated without spin–orbit coupling, which would split Ba 5p.", "The remaining notes are on the crystal's structure and ground state.", "r²SCAN+rVV10 can give a metal moments that are too large, or that the real one lacks, and can choose the wrong order."], "values": {"filled_shells": {"Ba 5p": {"electrons_per_atom": 6.0, "centre_eV": -14.51, "lower_mark_eV": -14.8, "upper_mark_eV": -14.3}, "Pd 4d": {"electrons_per_atom": 9.7, "centre_eV": -3.1, "lower_mark_eV": -3.2, "upper_mark_eV": -3.0}}, "states_at_the_fermi_level_per_eV_per_atom": 0.48, "mean_states_per_eV_per_atom_in_ranges_from_the_fermi_level": {"−1.5 to 0 eV": 0.76, "−0.3 to 0 eV": 0.59, "0 to 0.3 eV": 0.72, "0 to 1.5 eV": 1.69}, "shares_at_the_fermi_level_percent": {"Ba 5d": 79, "Pd 4d": 1, "the rest": 19}, "states_at_the_fermi_level_per_eV_per_atom_of_its_element": {"Ba 5d": 0.48, "Pd 4d": 0.032}}, "structure": {"cell": {"a": 7.475, "b": 4.728, "c": 7.491, "beta": 97.2}, "sites": [["Ba", "2m", 0.266, 0, 0.7125], ["Ba", "2n", 0.224, 0.5, 0.1991], ["Pd", "1a", 0, 0, 0]], "relaxed_in": "r²SCAN+rVV10", "starting_structure": "a calculated one from the Open Quantum Materials Database"}, "ground_state": {"method": "r²SCAN+rVV10", "program": "our DFT code", "energy_above_hull_meV_per_atom": 0, "magnetic_order": "ferromagnetic"}, "notes_on_the_results": {"notes": ["Within 1.5 eV of the Fermi level the density of states, per eV and atom and averaged over about 0.1 eV, is highest (2.59) at +1.05 eV. Within 1.5 eV of the Fermi level it is lowest (0.28) at the lower end of that range."]}, "run_times": {"this_property": ["Our DFT code, r²SCAN+rVV10 single point with density of states, 4 runs (5 atoms, 1,134-point k-mesh for the density of states, spin-polarised): from 2.2 min (200 k-points) to 12 min (616 k-points) on 16 vCPUs (AMD EPYC), summing to 27 min.", "Of these, the runs added for the analysis of the shells (methods run: r²SCAN+rVV10) used 3.5 vCPU-hours.", "Of these, the runs added for the analysis of the Fermi level (methods run: r²SCAN+rVV10) used 3.7 vCPU-hours.", "A calculation may also rest on runs that weren't added for it."]}}